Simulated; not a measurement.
{"formula": "MnCoPt2", "space_group": "P4/mmm", "property": "magnetic ground state among collinear orders", "method": {"name": "r²SCAN", "program": "dft", "known_error": "On metals of V to Ni other than oxides and halides in our tests, it told rightly whether a magnet has a net moment or is an antiferromagnet in 82 of 96, made strong magnets' net moments 14% too large on average, and gave moments to 13 of 22 that have no magnetic order. Its competing phases and elements may have used any of our builds. Put on one zero, their energies agreed within 0.13 meV per atom in nine of ten, but about one magnetic run in fifty ended in another state."}, "notes": ["The moments are spins alone, and a site's is that within a sphere whose radius is about 0.4 of its atom's shortest bond.", "The values with spin–orbit coupling rest on a further run, with no atom moved and the spins started along c. All the others leave it out.", "r²SCAN puts the magnetic metals Cr, Fe and Co too low in energy beside many of their compounds, so one that has been made can seem unstable, most of all where that element is among its competing phases.", "Plain r²SCAN's moments in the antiferromagnetic metals that we tested were about right where the measured ones are large, but 1 to 2 μB too high where those are about 2 μB or less. Plain r²SCAN also gives moments, small or large, to many metals that have no magnetic order."], "caution": "Some of these results are doubtful; see the notes after them.", "structure": {"cell": {"a": 3.923, "c": 3.662}, "sites": [["Mn", "1a", 0, 0, 0], ["Co", "1c", 0.5, 0.5, 0], ["Pt", "2e", 0, 0.5, 0.5]], "relaxed_in": "r²SCAN", "starting_structure": "a calculated one from the Alexandria database"}, "values": {"magnetic_order": "antiferromagnetic", "kind_of_order_is_decided_in_this_method": true, "net_moment_μB_per_formula_unit": 0.0, "site_moments_μB": {"Mn": [3.94, -3.94], "Co": [2.18, -2.18]}, "with_spin_orbit": {"sizes_of_spin_moments_μB": {"Mn": 3.93, "Co": 2.16}}, "without_it_on_the_same_k_points": {"sizes_of_spin_moments_μB": {"Mn": 3.94, "Co": 2.18}}, "list_of_orders": [{"order": "the ground state's order (spins opposed in half of the Co–Mn pairs at 2.79 Å, none of the Mn–Mn pairs at 3.66 Å, none of the Co–Co pairs at 3.66 Å and all of the Mn–Mn pairs at 3.94 Å)", "energy_meV_per_magnetic_atom": -38}, {"order": "spins opposed in none of the Co–Mn pairs at 2.79 Å, all of the Mn–Mn pairs at 3.66 Å, all of the Co–Co pairs at 3.66 Å and none of the Mn–Mn pairs at 3.94 Å", "energy_meV_per_magnetic_atom": -27}, {"order": "spins opposed in half of the Co–Mn pairs at 2.79 Å, none of the Mn–Mn pairs at 3.66 Å, all of the Co–Co pairs at 3.66 Å and all of the Mn–Mn pairs at 3.94 Å", "energy_meV_per_magnetic_atom": -19.2}, {"order": "parallel spins", "energy_meV_per_magnetic_atom": 0}, {"order": "spins opposed in all of the Co–Mn pairs at 2.79 Å, all of the Mn–Mn pairs at 3.66 Å, all of the Co–Co pairs at 3.66 Å and none of the Mn–Mn pairs at 3.94 Å", "energy_meV_per_magnetic_atom": 52}, {"order": "Co opposed to Mn (spins opposed in all of the Co–Mn pairs at 2.79 Å, none of the Mn–Mn pairs at 3.66 Å, none of the Co–Co pairs at 3.66 Å and none of the Mn–Mn pairs at 3.94 Å)", "energy_meV_per_magnetic_atom": 60}]}, "ground_state": {"method": "r²SCAN", "program": "dft", "energy_above_hull_meV_per_atom": 36}, "notes_on_the_results": {"notes": ["By their coarse meshes of k-points, the list's energies can be several meV off.", "Spins are opposed in half of the Co–Mn pairs at 2.77 Å and in none of the Co–Co pairs at 3.66 Å. The spins form alternating (110) layers, 2.8 Å apart.", "This is the lowest state found from 11 collinear starts. The list's distances and energies, per Mn or Co atom, are from rougher runs with fewer k-points, on the structure relaxed from parallel spins. With the two compared states relaxed and with the full k-points, this state lies 45 meV per Mn or Co atom below parallel spins. The list leaves out further states, from +28 up.", "In its magnetic order, a distortion strains the crystal by up to 0.4%, which is averaged out in the structure that is given."]}}